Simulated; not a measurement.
{"formula": "Sr3CaHf4O12", "space_group": "Pm", "property": "point defect", "of": {"defect": "Ca on Sr's site", "site": ["Sr", "1a", 0.4846, 0, 0.507]}, "method": {"name": "HSE06 supercell at one k-point, with the atoms held where r²SCAN left them after a search in PBEsol, and corrected for its size", "program": "VASP 6.6.1, with our DFT code for the band gap and the permittivities, and pydefect 0.10.1 for the correction"}, "notes": ["An electron that might trap itself beside it wasn't sought. This Ca has no valence electron left to give once the defect's charge is 0, so at +2 the further holes are on the host's atoms. Only the nearest neighbours are listed, so longer bonds may be left out.", "The remaining notes are on the crystal's structure and ground state.", "The gap in r²SCAN is typically 20 to 30% too narrow, by our tests."], "caution": "Some of these results are doubtful; see the notes after them.", "structure": {"cell": {"a": 5.718, "b": 8.121, "c": 5.782, "beta": 90.16}, "sites": [["Sr", "1a", 0, 0, 0], ["Sr", "1a", 0.4846, 0, 0.507], ["Sr", "1b", 0.4981, 0.5, 0.4436], ["Ca", "1b", 0.9856, 0.5, 0.9306], ["Hf", "2c", 0.4928, 0.2525, 0.9738], ["Hf", "2c", 0.9938, 0.2519, 0.4712], ["O", "1a", 0.5635, 0, 0.9655], ["O", "1a", 0.9202, 0, 0.4485], ["O", "1b", 0.0655, 0.5, 0.5124], ["O", "1b", 0.3994, 0.5, 0.9856], ["O", "2c", 0.2092, 0.2093, 0.757], ["O", "2c", 0.2846, 0.2158, 0.2631], ["O", "2c", 0.7085, 0.2872, 0.6882], ["O", "2c", 0.7877, 0.3009, 0.1794]], "relaxed_in": "r²SCAN", "starting_structure": "a calculated one from the Materials Project"}, "values": {"host_band_gap_eV": 5.91, "stable_charges": null, "transition_levels": [{"charges": "+2/0", "above_valence_band_eV": null, "below_conduction_band_eV": null}]}, "ground_state": {"method": "r²SCAN", "program": "our DFT code", "energy_above_hull_meV_per_atom": 8, "magnetic_order": "none"}, "notes_on_the_results": {"notes": ["Charges from +2 to −2 were calculated, in a supercell of 80 atoms whose images lie 11.4 Å apart. There, at one mean-value k-point, away from Γ, VASP relaxed 19 defect structures with PBEsol, and then, with r²SCAN, the best at each charge that the defect held. A relaxation stops, often at its first step in the second functional, once it is predicted to gain under 4 meV more in the first or 8 meV in the second, and that gain is counted. One that runs out of steps may have up to 50 meV left. The size correction (after Kumagai and Oba) uses a static permittivity of 26 to 33 by axis. Of three sites it is on the one that is lowest at a charge of 0, by 0.02 and 0.02 eV in PBEsol. Its other charges were started only there, and on another site its levels may differ.", "VASP then ran HSE06 on three of the defect's structures and on the perfect cell, with the atoms held. Those are the states that were stable in r²SCAN or might become so, and the hybrid hasn't tested any other charge. The valence-band top is the perfect cell's highest level, moved by r²SCAN's step from its k-point to the true top, and the gap of 5.9 eV is HSE06's by our DFT code. These values leave out spin–orbit coupling, which narrows the ground state's gap by 0.09 eV.", "The study in r²SCAN has these doubts. A hole traps itself beside it by 0.63 eV, and in the perfect crystal by 0.63 eV, so the defect hardly binds it, and the energy and levels at a charge of +1 aren't counted. Whether a charge more positive than 0 is stable isn't known, since that turns on an energy that this method can't give. The hybrid ran only on its structures, so a level beside a charge of +1 isn't settled here either.", "As the Fermi level rises through the gap, the defect's charge seems to go from +2 to 0. (+2/0) isn't settled, and came out 0.54 eV above the valence-band top and 5.37 eV below the conduction-band bottom. It takes more than one electron at once (negative U), and there the charge +1 lies 0.19 eV higher. No negative state was found to be stable in the gap.", "Counting from the valence-band top, the study from r²SCAN's energies, in the same gap, has (+2/+1) unsettled at 0.24 eV; (+1/0) at 0.63 eV. That study's energy at a charge of +1 isn't plain r²SCAN's, whose self-interaction tends to spread a carrier. The trapped hole's energy is taken from its orbital, as calculated in the same structure without that carrier. Not all of that study's levels are settled.", "At a charge of 0, it has 8 O at 2.45 to 2.87 Å, where Sr had 8 O at 2.51 to 2.86 Å. At a charge of +2, it has 8 O at 2.31 to 2.81 Å, where Sr had 8 O at 2.51 to 2.86 Å (of which 1 O is now 3.10 Å away), and lies 0.4 Å off the site, and one O atom has moved 1.1 Å off its site, and two O have formed a bond of 1.53 Å.", "At a charge of +2, HSE06 leaves a force of 0.8 eV/Å, net of any in the perfect cell, on an atom, so that state might gain up to some tenths of an eV by relaxing. With self-interaction taken out, the study in r²SCAN traps a hole 0.63 eV from the valence-band top, at a charge of +1. Methods can differ by half an eV or more on such a carrier, even on one structure.", "HSE06 often makes so wide a gap too narrow, by a few tenths of an eV or, in the widest, by over 2 eV, so levels may lie further from one edge or both than is given, and one just inside the true gap may be missed."], "on_the_method": {"known_error": "This sort of defect wasn't checked systematically, but donors' levels deeper than 0.1 eV were 0.3 eV from measured ones on average, and anion vacancies' 0.5 eV."}}, "run_times": {"this_property": ["Our DFT code, r²SCAN single point (20 atoms, 36 k-points): 29 s on 4 vCPUs (Intel Xeon).", "Our DFT code, HSE06 single point with band energies (20 atoms, 24 k-points, bands at 1 k-point): 89 s on 16 vCPUs (Intel Xeon).", "Our DFT code, r²SCAN single point with band energies (20 atoms, 64 k-points, bands at 4 k-points): 43 s on 4 vCPUs (Intel Xeon).", "Our DFT code, r²SCAN DFPT Γ-point phonons, permittivity and Born charges with their ground state (20 atoms, 36 k-points, further k-points of its own for the field's response): 1.8 min on 16 vCPUs (Intel Xeon).", "pydefect, finite-size charge corrections, 25 runs: 1 to 3 s each on 4 vCPUs, summing to 49 s.", "Its runs, timed or not, include those on the perfect crystal, and the semilocal search for the defect's structures."]}}